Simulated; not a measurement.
{"formula": "Ba2Ga3Te6O16F5", "space_group": "P4/mbm", "property": "orbital make-up of the electronic states", "method": {"name": "r²SCAN, with Löwdin's projections of the states", "program": "our DFT code", "known_error": "In our tests on 61 crystals, our DFT code and VASP agreed within 0.05 eV on a centre and 1 point on a share nine times in ten, but another choice of orbitals often changes a share by 10 to 60% of itself, and typically moves a centre by 0.1 eV, or by 0.3 for an early metal's d and 0.7 for a metal's p."}, "notes": ["Our DFT code projects the states on free atoms' orbitals, made orthogonal by Löwdin's method, and our own script averages over energy, so counts and shares are approximate.", "A shell's centre is the mean energy of the middle 80% of its filled states, over all its element's atoms, and its marks are the means around their 10% and 90% points. Its count includes its share of the bonds, so a formally empty shell has one too.", "What a shell has below the lowest energy that is counted, as in the 2s bands of N, O and F, is left out, so its count can be short.", "Energies are from the valence-band top, and states are counted down to −12 eV, or −17 for Ba 5p, Ga 4s and Te 5s. A shell may have gaps between its marks, so its centre is a mean and needn't be a level. Weight in a distant band can pull a mark far out, and the centre too.", "The shares of the highest filled and the lowest empty state are means over any states that are degenerate with them. Those within 0.3 eV can differ, since a flatter band nearby can outweigh that state.", "The rest of the states lies in shells that aren't named, such as most elements' outer s, or in no orbital, as between the atoms. Most metals' empty p shells aren't projected on, so their neighbours' counts and shares take in part of that weight.", "The empty d shell of Ba is projected on for the shares, and not for the counts.", "The d shell of Ba is wide enough to take in part of the neighbours' states, so its weight in the filled states can be too high.", "These states are calculated without spin–orbit coupling, which would split Ba 5p and Te 5p.", "The remaining notes are on the crystal's structure and ground state.", "The gap in r²SCAN is typically 20 to 30% too narrow, by our tests."], "structure": {"cell": {"a": 8.942, "c": 11.758}, "sites": [["Ba", "4g", 0.1663, 0.6663, 0], ["Ga", "2b", 0, 0, 0.5], ["Ga", "4e", 0, 0, 0.1672], ["Te", "4h", 0.1881, 0.6881, 0.5], ["Te", "8k", 0.3372, 0.8372, 0.2559], ["O", "8j", 0.1009, 0.188, 0.5], ["O", "8k", 0.1977, 0.6977, 0.3208], ["O", "16l", 0.0855, 0.2011, 0.149], ["F", "2a", 0, 0, 0], ["F", "4e", 0, 0, 0.3274], ["F", "4f", 0, 0.5, 0.1339]], "relaxed_in": "r²SCAN", "starting_structure": "a calculated one from the Open Quantum Materials Database"}, "values": {"filled_shells": {"Ba 5p": {"electrons_per_atom": 5.9, "centre_eV": -10.26, "lower_mark_eV": -10.4, "upper_mark_eV": -9.2}, "Ga 4s": {"electrons_per_atom": 0.5, "centre_eV": -6.41, "lower_mark_eV": -9.3, "upper_mark_eV": -3.4}, "Ga 4p": {"electrons_per_atom": 0.7, "centre_eV": -4.39, "lower_mark_eV": -7.1, "upper_mark_eV": -2.0}, "Te 5s": {"electrons_per_atom": 1.4, "centre_eV": -7.86, "lower_mark_eV": -10.2, "upper_mark_eV": -0.7}, "Te 5p": {"electrons_per_atom": 1.9, "centre_eV": -3.84, "lower_mark_eV": -5.8, "upper_mark_eV": -0.7}, "O 2p": {"electrons_per_atom": 5.0, "centre_eV": -2.28, "lower_mark_eV": -5.9, "upper_mark_eV": -0.5}, "F 2p": {"electrons_per_atom": 5.6, "centre_eV": -3.32, "lower_mark_eV": -5.6, "upper_mark_eV": -1.8}}, "shares_within_0.3_eV_of_the_valence_band_top_percent": {"O 2p": 68, "Te 5p": 15, "Te 5s": 11, "F 2p": 1, "the rest": 4}, "shares_within_0.3_eV_of_the_conduction_band_bottom_percent": {"Te 5p": 69, "O 2p": 18, "the rest": 13}, "shares_of_the_highest_filled_state_percent": {"O 2p": 67, "Te 5p": 16, "Te 5s": 12, "F 2p": 1, "the rest": 4}, "shares_of_the_lowest_empty_state_percent": {"Te 5p": 70, "O 2p": 16, "the rest": 13}}, "ground_state": {"method": "r²SCAN", "program": "our DFT code", "energy_above_hull_meV_per_atom": 0, "magnetic_order": "none"}, "notes_on_the_results": {"notes": ["The highest energy at which Ba 5p holds most of the states is −10.19 eV, with no empty range between that and the next filled states."]}, "run_times": {"this_property": ["Our DFT code, r²SCAN single point with density of states, 2 runs (64 atoms, 3×3×3 k-mesh, 245-point k-mesh for the density of states): 4.0 to 4.7 min each on 16 vCPUs (Intel Xeon).", "Of these, the runs added for the analysis of the shells (methods run: r²SCAN) used 75 vCPU-minutes.", "Of these, the runs added for the analysis of the band edges (methods run: r²SCAN) used 64 vCPU-minutes.", "A calculation may also rest on runs that weren't added for it."]}}